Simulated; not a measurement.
{"formula": "Pb7O4(BO3)Br3", "space_group": "C2/c", "property": "relaxed structure and ground state", "method": {"name": "rev-vdW-DF2", "program": "VASP 6.6.1", "in_general": "The crystal is relaxed with density functional theory in VASP, a plane-wave PAW code, using rev-vdW-DF2, a nonlocal van der Waals functional, with spin. DFT starts from a learned potential's guess (PET-MAD or PET-OMat) where that lies near the starting structure, and from the starting structure too where the guess goes far. A few collinear magnetic orders are tried wherever a moment survives, and the relaxation keeps the starting symmetry unless such an order lowers it. All this is at 0 K, for perfectly ordered crystals, without zero-point energy, spin–orbit coupling or a Hubbard U. VASP gives the energies, forces and stresses, and our own optimiser moves the atoms and the cell, with the stress corrected for the finite cutoff.", "caveats": ["Spin–orbit coupling, which is left out, may narrow this gap. In our tests on 186 insulators with lead, pooled over methods from PBE and r²SCAN to hybrids and G₀W₀, it took 0.3 eV off the gap in the median, and up to 1.4."]}, "values": {"volume_Å3_per_atom": 21.68, "density_g_per_cm3": 7.72, "formation_energy_eV_per_atom": -1.386, "band_gap_eV": 1.79, "least_direct_gap_eV": 1.84, "magnetic_order": "none"}, "structure": {"cell": {"a": 16.321, "b": 8.994, "c": 21.43, "beta": 97.14}, "sites": [["Pb", "8f", 0.0326, 0.1529, 0.947], ["Pb", "8f", 0.0371, 0.2398, 0.1148], ["Pb", "8f", 0.1126, 0.461, 0.5145], ["Pb", "8f", 0.1141, 0.365, 0.6831], ["Pb", "8f", 0.1412, 0.2332, 0.2829], ["Pb", "8f", 0.1903, 0.0645, 0.5764], ["Pb", "8f", 0.2302, 0.1662, 0.8551], ["B", "8f", 0.2178, 0.0016, 0.7146], ["O", "8f", 0.0151, 0.3471, 0.0188], ["O", "8f", 0.0648, 0.0454, 0.0499], ["O", "8f", 0.1022, 0.2605, 0.5879], ["O", "8f", 0.1414, 0.4232, 0.1239], ["O", "8f", 0.19, 0.1101, 0.1727], ["O", "8f", 0.2309, 0.0331, 0.2785], ["O", "8f", 0.2311, 0.1441, 0.6942], ["Br", "4c", 0.25, 0.25, 0], ["Br", "4e", 0, 0.9624, 0.25], ["Br", "8f", 0.0774, 0.4606, 0.8473], ["Br", "8f", 0.1694, 0.1416, 0.4176]], "relaxed_in": "rev-vdW-DF2", "starting_structure": "a measured one from the Crystallography Open Database", "before_relaxation": {"space_group": "C2/c", "cell": {"a": 16.197, "b": 8.928, "c": 21.278, "beta": 97.88}, "sites": [["Pb", "8f", 0.0327, 0.1523, 0.9465], ["Pb", "8f", 0.0384, 0.2387, 0.1143], ["Pb", "8f", 0.1122, 0.4602, 0.5144], ["Pb", "8f", 0.1144, 0.3654, 0.6833], ["Pb", "8f", 0.1393, 0.2347, 0.2827], ["Pb", "8f", 0.1901, 0.0647, 0.5756], ["Pb", "8f", 0.2295, 0.1655, 0.8533], ["B", "8f", 0.2165, 0.0036, 0.716], ["O", "8f", 0.0158, 0.3455, 0.0181], ["O", "8f", 0.066, 0.0442, 0.0491], ["O", "8f", 0.1024, 0.2611, 0.5892], ["O", "8f", 0.1428, 0.4212, 0.1253], ["O", "8f", 0.1899, 0.1037, 0.1706], ["O", "8f", 0.2286, 0.0388, 0.279], ["O", "8f", 0.2336, 0.1463, 0.6986], ["Br", "4c", 0.25, 0.25, 0], ["Br", "4e", 0, 0.9516, 0.25], ["Br", "8f", 0.0765, 0.4611, 0.8505], ["Br", "8f", 0.1693, 0.1418, 0.417]]}}, "measured": ["Measured at an unlisted temperature: a = 16.197 Å, b = 8.928 Å, c = 21.278 Å and β = 97.88° (Dong et al., Inorganic Chemistry, 2013; COD 4336254). The relaxed volume is 2.4% larger. In the measured cell, the relaxed fractional coordinates put every atom within 0.10 Å of its measured place."], "notes_on_the_results": {"notes": ["Relaxed Pb₇O₄(BO₃)Br₃: space group C2/c, 72 atoms in the primitive cell, 21.68 Å³ per atom, 7.72 g/cm³", "Neighbours: Pb1 has 4 O (1 at 2.37, 2 at 2.40 and 1 at 2.44 Å), 3 Br (1 at 3.57, 1 at 3.63 and 1 at 3.69 Å) and 7 Pb at 3.67 to 3.93 Å [1 more Br at 4.32 Å]. Pb2 has 4 O (3 at 2.26 to 2.36 and 1 at 2.89 Å), 3 Br (1 at 3.43, 1 at 3.47 and 1 at 3.93 Å) and 9 Pb at 3.67 to 3.99 Å [1 more Br at 4.50 Å]. Pb3 has 4 O at 2.35 to 2.56 Å and 4 Br at 3.47 to 3.79 Å [PbO₄Br₄ square antiprism]. Pb4 has 4 O (2 at 2.23 to 2.36 and 2 at 2.72 to 2.75 Å, the nearest two 81° apart), 3 Br (1 at 3.23, 1 at 3.74 and 1 at 3.85 Å) and 6 Pb at 3.71 to 4.07 Å [1 more Br at 4.36 Å]. Pb5 has 3 O (1 at 2.33, 1 at 2.36 and 1 at 2.81 Å, the nearest two 80° apart) and 3 Br (1 at 2.98, 1 at 3.31 and 1 at 3.37 Å). Pb6 has 4 O (2 at 2.28 to 2.31 and 2 at 2.59 to 2.63 Å, the nearest two 79° apart) and 3 Br (1 at 3.45, 1 at 3.47 and 1 at 3.49 Å) [1 more Br at 4.05 Å]. Pb7 has 3 O (1 at 2.24, 1 at 2.43 and 1 at 2.51 Å) and 3 Br (1 at 3.17, 1 at 3.28 and 1 at 3.63 Å) [1 more O at 3.46 Å]. B has 3 O (1 at 1.38 and 2 at 1.39 Å). O1, O2 and O3 have 4 Pb at 2.23 to 2.44 Å. O4 has 4 Pb (1 at 2.24, 2 at 2.36 and 1 at 2.56 Å). O5 has 1 B at 1.39 Å and 4 Pb at 2.51 to 2.89 Å. O6 and O7 have 1 B at 1.38 to 1.39 Å and 3 Pb at 2.33 to 2.75 Å. Br1 has 8 Pb (2 at 3.17, 4 at 3.47 and 2 at 3.69 Å). Br2 has 6 Pb (2 at 3.37, 2 at 3.85 and 2 at 3.93 Å, the nearest two 87° apart). Br3 has 7 Pb at 3.23 to 3.74 Å. Br4 has 6 Pb at 2.98 to 3.57 Å. The shortest Pb–B distance is 2.94 Å.", "Formation energy: −1.386 eV per atom, from fcc Pb (space group Fm-3m), α-rhombohedral B (space group R-3m), O₂ molecules and solid Br₂ (space group Cmce).", "Magnetism: no moments survive from a start with parallel spins.", "Band gap (rev-vdW-DF2): 1.79 eV, indirect, from a point near k = (0.13, 0.4, 0) to Γ. At their nearest, the two edges' k-points lie 0.28 Å⁻¹ apart. The least direct gap is 1.84 eV, at Γ. Spin–orbit coupling, which is left out, may narrow this gap. In our tests on 186 insulators with lead, pooled over methods from PBE and r²SCAN to hybrids and G₀W₀, it took 0.3 eV off the gap in the median, and up to 1.4. Here k is in the reciprocal axes of the conventional cell."]}, "run_times": {"this_calculation": ["The learned potential PET-MAD, first guess at the structure, which DFT may not use (72 atoms): 17 s on 4 vCPUs (AMD EPYC).", "VASP, rev-vdW-DF2 single point (72 atoms, 4 k-points, spin-polarised, light settings): 23 min on 32 vCPUs (AMD EPYC).", "The learned potential PET-OMat, finite-difference Hessian to precondition DFT's relaxation, 2 runs (72 atoms): 22 to 32 s each on 4 vCPUs.", "VASP, rev-vdW-DF2 relaxation, 2 runs (72 atoms): 66 min (4 k-points, 6 steps) and 95 min (16 k-points, 3 steps) on 32 vCPUs (AMD EPYC).", "VASP, rev-vdW-DF2 single point with band energies (72 atoms, 9 k-points, bands at 46 k-points): 2.0 h on 32 vCPUs (AMD EPYC).", "Together these used 162 vCPU-hours."]}}